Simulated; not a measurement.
{"formula": "Ni3OF5", "space_group": "Amm2", "property": "orbital make-up of the electronic states", "method": {"name": "r²SCAN+U (U = 2.4 eV on Ni), with Löwdin's projections of the states", "program": "our DFT code", "known_error": "In our tests on eleven compounds of Cr to Ni, VASP's U, which acts on other orbitals than our DFT code's, gave the d states 1 to 9 points more of the valence edge, in one made the lowest empty state another band's, and moved the d states' centre up by up to 0.4 eV and the anion's p down by up to 0.6 in the five where those were compared, while another choice of orbitals often changes a share by 10 to 60% of itself."}, "notes": ["Our DFT code projects the states on free atoms' orbitals, made orthogonal by Löwdin's method, and our own script averages over energy, so counts and shares are approximate.", "A shell's centre is the mean energy of the middle 80% of its filled states, over all its element's atoms, and its marks are the means around their 10% and 90% points. Its count includes its share of the bonds, so a formally empty shell has one too.", "What a shell has below the lowest energy that is counted, as in the 2s bands of N, O and F, is left out, so its count can be short.", "Energies are from the valence-band top, and states are counted down to −12 eV. A shell may have gaps between its marks, so its centre is a mean and needn't be a level. Weight in a distant band can pull a mark far out, and the centre too.", "The U lowers the filled states of the shell that it acts on and raises the empty ones, so these figures depend on its size.", "The shares of the highest filled and the lowest empty state are means over any states that are degenerate with them. Those within 0.3 eV can differ, since a flatter band nearby can outweigh that state.", "The rest of the states lies in shells that aren't named, such as most elements' outer s, or in no orbital, as between the atoms. Most metals' empty p shells aren't projected on, so their neighbours' counts and shares take in part of that weight.", "The remaining notes are on the crystal's structure and ground state.", "In our tests on five chlorides and bromides, the gap in r²SCAN with a U was up to 1.5 eV too narrow. We have tested no fluoride, whose gap may be several eV too narrow.", "r²SCAN+U can choose the wrong magnetic order, or give one to a crystal that really has none."], "structure": {"cell": {"a": 9.164, "b": 6.65, "c": 6.508}, "sites": [["Ni", "2a", 0, 0, 0], ["Ni", "2b", 0.5, 0, 0.4969], ["Ni", "4c", 0.1712, 0, 0.4986], ["Ni", "4c", 0.3332, 0, 0.0178], ["O", "4c", 0.3336, 0, 0.3112], ["F", "2a", 0, 0, 0.3046], ["F", "2a", 0, 0, 0.6944], ["F", "4c", 0.3348, 0, 0.7095], ["F", "4e", 0.5, 0.1978, 0.0085], ["F", "8f", 0.1664, 0.1976, 0.0039]], "relaxed_in": "r²SCAN+U (U = 2.4 eV on Ni)", "starting_structure": "a calculated one from the Alexandria database"}, "values": {"filled_shells": {"Ni 3d": {"electrons_per_atom": 8.1, "centre_eV": -2.51, "lower_mark_eV": -5.6, "upper_mark_eV": -0.9}, "O 2p": {"electrons_per_atom": 4.8, "centre_eV": -3.12, "lower_mark_eV": -5.7, "upper_mark_eV": -0.6}, "F 2p": {"electrons_per_atom": 5.7, "centre_eV": -3.86, "lower_mark_eV": -5.9, "upper_mark_eV": -1.6}}, "shares_within_0.3_eV_of_the_valence_band_top_percent": {"Ni 3d": 37, "O 2p": 36, "F 2p": 25, "the rest": 2}, "shares_within_0.3_eV_of_the_conduction_band_bottom_percent": {"O 2p": 73, "Ni 3d": 22, "F 2p": 3, "the rest": 2}, "shares_of_the_highest_filled_state_percent": {"Ni 3d": 37, "F 2p": 32, "O 2p": 30, "the rest": 1}, "shares_of_the_lowest_empty_state_percent": {"O 2p": 73, "Ni 3d": 22, "F 2p": 2, "the rest": 3}}, "ground_state": {"method": "r²SCAN+U", "program": "our DFT code", "energy_above_hull_meV_per_atom": 68, "magnetic_order": "antiferromagnetic"}, "run_times": {"this_property": ["Our DFT code, r²SCAN+U single point with density of states (36 atoms, 48 k-points, 486-point k-mesh for the density of states, spin-polarised): 5.7 min on 16 vCPUs (Intel Xeon)."]}}